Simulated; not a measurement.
{"formula": "SiC", "crystal": "3C-SiC", "space_group": "F-43m", "property": "how much a point defect lowers the lattice thermal conductivity", "of": {"defect": "Ga on C's site", "site": "4c (0.25, 0.25, 0.25)", "charge": 1, "unpaired_electrons": 2, "guest's_distance_from_that_site_in_r²SCAN_Å": 0.06, "masses_amu": {"Ga": 69.7, "C": 12.0}, "1e20_per_cm3_as_percent_of_the_atoms": 0.1}, "series": ["Defects on C's site in 3C-SiC, at a charge of +1, as scatterers of heat", "Ga on C's site in 3C-SiC, at each charge, as a scatterer of heat", "Ga on C's site in different crystals, at a charge of +1, as a scatterer of heat"], "method": {"programs": "VASP 6.6.1 for the forces, phono3py 4.13 for three-phonon scattering and the Boltzmann equation, FourPhonon 1.3 for four-phonon scattering, and our own scripts for the sum over the three lowest branches, isotope scattering (by Tamura's formula), relaxations, force constants and T-matrix", "steps": ["The defect's spin and starting structure were taken from a separate search of ours in VASP, among several structures. By that search's energies in r²SCAN, set against HSE06's band edges, this is its stable charge for Fermi levels from 0.86 to 1.31 eV above the valence-band top, in a gap of 2.23 eV.", "It was relaxed in r²SCAN in supercells of 64 and 216 sites, and from r²SCAN's structure in HSE06 and in PBEsol in 64, each at that method's own lattice constants, in a uniform background charge, with its spin held. Since one k-point can distort a defect in the small supercell, r²SCAN relaxed it there with 4 symmetric ones, and the force that one alone then leaves was taken out of the other two methods' relaxations. Its distances and stretching constants are given for the large supercell in r²SCAN, and for the small one in the other two. ", "In each of those, force constants were calculated for the guest and its first neighbours, and for any far-moved or spin-bearing atoms and their neighbours, by moves of ±0.02 Å, with symmetry used for equivalent atoms. In r²SCAN's small supercell that was done for the nearest 17 atoms, out to about the second neighbours, and every method takes the outer ones' part from there. HSE06 and PBEsol take the change from the small supercell to the large one from r²SCAN. Further out, to about 8 Å, the change in the force constants comes from the defect's strain and the pure crystal's third-order constants.", "Each phonon's rate of scattering is the T-matrix's, which holds to all orders for one defect in an endless crystal (after Mingo and others, 2010). It's averaged over the defect's orientations, multiplied by the concentration, and added to the phonon's other rates. A rate that is given for a frequency is a weighted mean over the phonons within about 12% of it, each scaled to it as the fourth power (or within about 20% and as the square, for the pure crystal's). So near a sharp resonance it can be far from the rate at that very frequency. Mass and bonds interfere, so their separate parts don't add up to the whole. A resonance here is a frequency at which one scattering channel's phase shift rises through an odd multiple of π/2, where that channel scatters as strongly as it can. It may be sharp or very broad, and is counted only if the shift goes on by at least 0.1π before it falls back. The shifts are found with the crystal's spectrum smoothed over about 0.2% of its highest frequency, so a resonance that needs a sharper feature of that spectrum, such as a flat band's edge, isn't counted. In 200 tests on coarser grids of frequencies and wavevectors, 96% gave the same result within 3%. In the others the lowest resonance moved by up to 60%, or was found on only one grid.", "The pure crystal was relaxed in each method, at 0 K and with no thermal expansion. HSE06's was relaxed in r²SCAN with the hybrid's change in the forces and stress added, as found in a supercell of 64 atoms.", "Its harmonic force constants come from moving each atom by ±0.02 Å, in r²SCAN in a supercell of 216 atoms. HSE06's and PBEsol's are those, plus the method's own difference from r²SCAN in 64 atoms. Each supercell has one k-point, away from Γ, and a cutoff of 420 eV. The dipoles' long-range part has VASP's Born charges in PBEsol, and the electronic permittivity in r²SCAN from our DFT code. It's multiplied by 1.02 in HSE06 and 0.92 in PBEsol, as fitted to their distant force constants.", "Its third- and fourth-order constants were fitted to the forces in small, randomly shaken supercells, in r²SCAN and in PBEsol. HSE06 has no fit of its own. It takes r²SCAN's, with the third order multiplied by 1.02, the ratio of the two methods' cubic forces in one shaken supercell.", "The conductivity is the lattice's alone, with three-phonon, four-phonon and natural isotope scattering, and is a mean over directions unless one is named. Relaxation times were summed over a mesh of 29,791 wavevectors, except in the three lowest branches, which our own script summed over 6,000 distinct ones that crowd towards Γ. There the three- and four-phonon rates are interpolated, with the three-phonon ones near Γ calculated on meshes two and four times as fine. For longer waves than were calculated, both are taken to fall as the square of the frequency. What the full solution of the Boltzmann equation adds to the relaxation times' result was taken from a mesh of 9,261 wavevectors, and the tunnelling between branches was added."], "known_error": "This method missed our pass mark against measurements at 300 K. For 11 impurities that give few free carriers, r²SCAN's added thermal resistivity is typically off by a factor of 1.6, either way, where the mark was 1.5. The worst three are off by 2.5 to 3, and the conductivity itself typically by 22%. Of 21 pairs of their samples that differ clearly, 15 are in the right order. A twelfth impurity gave no result. It's much worse for dopants that give free carriers. For five in Si, 3C-SiC and GaN, the measured added resistivity is typically four times r²SCAN's, and can be far more, probably because the carriers' own scattering is left out. So these values aren't those of a crystal with that many free carriers. The change in the force constants is cut off beyond the nearest atoms, in every method alike. Against r²SCAN's own forces for a frozen sound wave, on ten dopants, that put the bonds' part of the scattering off by about 10% in the middle of the acoustic band, and by a typical factor of 1.5 (2.7 at worst) at the lowest frequencies tested, either way. Against published calculations of 12 defects, r²SCAN's added resistivity is within 40% for nine. For three shallow dopants it's about two to four times smaller than theirs, which we haven't explained."}, "results": {"r²SCAN": {"mean_conductivity_at_300_K_without_free_carriers_W_per_m_K": {"pure": 477, "1e17 per cm³": 470, "1e18 per cm³": 431, "1e19 per cm³": 311, "1e20 per cm³": 143, "1e21 per cm³": 40.3}, "defects_per_cm3_that_lower_it_by": {"a tenth": 1.1e+18, "half": 2.7e+19}, "with_1e20_defects_per_cm3": {"fall_at_300_K_percent": 70, "added_thermal_resistivity_at_300_K_m_K_per_kW": 4.9, "conductivity_at_300_K_with_part_of_the_scattering_W_per_m_K": {"the change of mass alone": 220, "the change of the bonds alone": 163}, "other_conductivities_W_per_m_K": {"at 200 K": {"pure": 921, "with_defects": 189}, "at 400 K": {"pure": 317, "with_defects": 118}, "at 600 K": {"pure": 190, "with_defects": 88.9}, "with boundaries that limit free paths to 20 nm, at 300 K": {"pure": 37.9, "with_defects": 26.1}, "with boundaries that limit free paths to 100 nm, at 300 K": {"pure": 115, "with_defects": 49.8}, "with boundaries that limit free paths to 1000 nm, at 300 K": {"pure": 282, "with_defects": 74.3}}, "below_which_half_of_the_heat_is_carried_by_relaxation_times_at_300_K": {"frequency_THz": {"pure": 5.7}, "free_path_nm": {"pure": 470}}, "mean_scattering_rates_of_phonons_at_300_K_per_ns": {"2 THz": {"by_the_defects": 1.8, "by_their_mass_alone": 0.32, "by_their_bonds_alone": 1.2, "in_the_pure_crystal": 1.9}, "3 THz": {"by_the_defects": 22, "by_their_mass_alone": 2.1, "by_their_bonds_alone": 9.2, "in_the_pure_crystal": 9.2}, "4 THz": {"by_the_defects": 530, "by_their_mass_alone": 9.7, "by_their_bonds_alone": 60, "in_the_pure_crystal": 8.1}, "6 THz": {"by_the_defects": 320, "by_their_mass_alone": 160, "by_their_bonds_alone": 280, "in_the_pure_crystal": 25}, "8 THz": {"by_the_defects": 190, "by_their_mass_alone": 120, "by_their_bonds_alone": 250, "in_the_pure_crystal": 28}, "12 THz": {"by_the_defects": 150, "by_their_mass_alone": 57, "by_their_bonds_alone": 130, "in_the_pure_crystal": 100}}}, "lowest_resonance": {"frequency_THz": 4.0}, "the_guest's_neighbours": [{"to": "1 Si", "distance_Å": 2.15, "stretching_constant_eV_per_Å2": 17.0}, {"to": "3 Si", "distance_Å": 2.23, "stretching_constant_eV_per_Å2": 9.7}], "C's_neighbours_in_the_pure_crystal": [{"to": "4 Si", "distance_Å": 1.89, "stretching_constant_eV_per_Å2": 10.0}], "principal_stiffnesses_against_moving_that_atom_alone_eV_per_Å2": {"Ga": [14.4, 14.4, 24.5], "C in the pure crystal": [25.4, 25.4, 25.4]}}, "HSE06": {"no_result": "By the symmetry of its structure in HSE06, some of the guest's principal stiffnesses should be equal, but they came out 60% apart. So the force constants that HSE06 takes from r²SCAN don't fit that structure, and no values are given."}, "PBEsol": {"mean_conductivity_at_300_K_without_free_carriers_W_per_m_K": {"pure": 463, "1e17 per cm³": 457, "1e18 per cm³": 419, "1e19 per cm³": 301, "1e20 per cm³": 138, "1e21 per cm³": 40.5}, "defects_per_cm3_that_lower_it_by": {"a tenth": 1.1e+18, "half": 2.6e+19}, "with_1e20_defects_per_cm3": {"fall_at_300_K_percent": 70, "added_thermal_resistivity_at_300_K_m_K_per_kW": 5.1, "conductivity_at_300_K_with_part_of_the_scattering_W_per_m_K": {"the change of mass alone": 209, "the change of the bonds alone": 163}, "other_conductivities_W_per_m_K": {"at 200 K": {"pure": 892, "with_defects": 186}, "at 400 K": {"pure": 306, "with_defects": 112}, "at 600 K": {"pure": 182, "with_defects": 83.9}, "with boundaries that limit free paths to 20 nm, at 300 K": {"pure": 37.5, "with_defects": 25.7}, "with boundaries that limit free paths to 100 nm, at 300 K": {"pure": 113, "with_defects": 49.0}, "with boundaries that limit free paths to 1000 nm, at 300 K": {"pure": 279, "with_defects": 73.2}}, "below_which_half_of_the_heat_is_carried_by_relaxation_times_at_300_K": {"frequency_THz": {"pure": 5.5}, "free_path_nm": {"pure": 510}}, "mean_scattering_rates_of_phonons_at_300_K_per_ns": {"2 THz": {"by_the_defects": 1.8, "by_their_mass_alone": 0.37, "by_their_bonds_alone": 1.0, "in_the_pure_crystal": 2.6}, "3 THz": {"by_the_defects": 27, "by_their_mass_alone": 2.5, "by_their_bonds_alone": 7.4, "in_the_pure_crystal": 8.7}, "4 THz": {"by_the_defects": 450, "by_their_mass_alone": 13, "by_their_bonds_alone": 43, "in_the_pure_crystal": 7.2}, "6 THz": {"by_the_defects": 250, "by_their_mass_alone": 190, "by_their_bonds_alone": 300, "in_the_pure_crystal": 25}, "8 THz": {"by_the_defects": 180, "by_their_mass_alone": 93, "by_their_bonds_alone": 210, "in_the_pure_crystal": 32}, "12 THz": {"by_the_defects": 160, "by_their_mass_alone": 63, "by_their_bonds_alone": 130, "in_the_pure_crystal": 100}}}, "lowest_resonance": {"frequency_THz": 3.8}, "the_guest's_neighbours": [{"to": "4 Si", "distance_Å": 2.21, "stretching_constant_eV_per_Å2": 11.7}], "C's_neighbours_in_the_pure_crystal": [{"to": "4 Si", "distance_Å": 1.89, "stretching_constant_eV_per_Å2": 10.1}], "principal_stiffnesses_against_moving_that_atom_alone_eV_per_Å2": {"Ga": [13.8, 13.8, 21.9], "C in the pure crystal": [24.3, 24.3, 24.3]}}}, "agreement": "At 300 K, 1e20 of these defects per cm³ lower the mean conductivity by 70% in r²SCAN and 70% in PBEsol. So the methods agree closely on the added resistivity, whose largest value is 1.04 times the smallest. Beside that of the C that it replaces, the guest's mean stiffness is 30% lower in r²SCAN and 32% lower in PBEsol. In r²SCAN and PBEsol the change of the bonds alone scatters more than that of mass. The lowest resonance is at 4.0 THz in r²SCAN and 3.8 THz in PBEsol.", "structure": {"host": {"cell_in_Å": {"r²SCAN": {"a": 4.354}, "HSE06": {"a": 4.344}, "PBEsol": {"a": 4.358}}, "sites_in_r²SCAN": [["Si", "4a", 0.0, 0.0, 0.0], ["C", "4c", 0.25, 0.25, 0.25]], "starting_structure": "a measured one from the Crystallography Open Database"}, "the_guest's_place_in_r²SCAN_as_fractions_of_the_cell": [0.258, 0.258, 0.241], "nearby_atoms_in_r²SCAN_in_Å_from_the_guest_with_x_along_a_and_y_in_the_plane_of_a_and_b": [["Ga", 0.0, 0.0, 0.0], ["Si", 1.24, 1.24, -1.24], ["Si", -1.32, -1.32, -1.2], ["Si", 1.2, -1.32, 1.32], ["Si", -1.32, 1.2, 1.32], ["C", -2.25, -0.03, -2.17], ["C", -0.03, 2.22, -2.21], ["C", 2.18, -0.03, 2.25], ["C", 2.18, -2.25, 0.03], ["C", -0.03, -2.25, -2.17], ["C", 2.22, -0.03, -2.22], ["C", -2.25, 2.17, 0.03], ["C", -0.03, 2.17, 2.25], ["C", 2.22, 2.22, 0.03], ["C", -2.28, -2.28, 0.05], ["C", -0.05, -2.28, 2.28], ["C", -2.28, -0.05, 2.28]]}, "notes": {"on all the methods": ["These values are for this defect alone, spread at random, with no clusters or precipitates. The higher concentrations may be far more than the crystal can dissolve.", "A charged defect comes with free carriers or with other defects that balance its charge, and their own scattering is left out, as is any heat that carriers conduct. For a shallow dopant, the free carriers can scatter more than the dopant does.", "The charge's pull on the ions is included only within the supercell. In 16 tests in r²SCAN, carrying it on to 11 Å by Coulomb's law typically raised the added resistivity by about 10% (from −4 to +21%), so it's probably a little low here, unless other charges screen that pull. The rates at the lowest frequencies typically rose by half, and at most nearly threefold, while some others fell. In 56 more tests it moved the lowest resonance by over 10% in about a tenth, and at most by a factor of two.", "Scattering by the defect's spin, or by its hopping between equivalent distortions, is left out.", "Spin–orbit coupling is left out.", "In r²SCAN, the added resistivity at 1e20 per cm³ changes by 7.3% without the finest mesh of wavevectors, by relaxation times, and by 2.4% if the second neighbours' own force constants come from the strain alone.", "The pure crystal's own force constants and scattering rates were calculated once beforehand, in 93 core-hours, which the runs below leave out.", "VASP prints its BRMIX warning once in a charged cell's first, rough run, since that starts from neutral atoms' density. That one is harmless."], "on PBEsol": ["Its highest filled level lies only 0.37 eV below the lowest empty one of that spin. The force constants are sensitive to that gap, and phonons may also scatter by exciting the electrons, which is left out."]}, "run_times": ["r²SCAN relaxation in VASP, 3 runs (64 to 216 atoms): 825 to 5,632 s each on 32 vCPUs (AMD EPYC).", "r²SCAN relaxation in VASP (64 atoms): 295 s on 16 vCPUs (AMD EPYC).", "r²SCAN force constants in VASP (64 atoms): 1,171 s on 16 vCPUs (AMD EPYC).", "the change in the force constants, and the supercell's stability, 4 runs: 1 to 2 s each on 4 vCPUs (AMD EPYC).", "r²SCAN force constants in VASP, 3 runs (216 atoms): 1,421 to 2,887 s each on 32 vCPUs (AMD EPYC).", "the T-matrix, and the Boltzmann equation in phono3py, 3 runs: 305 to 314 s each on 16 vCPUs (Intel Xeon).", "the scattering's phase shifts, for any resonances, 3 runs: 65 to 97 s each on 16 vCPUs (AMD EPYC, Intel Xeon).", "HSE06 relaxation in VASP (64 atoms): 348 s on 16 vCPUs (AMD EPYC).", "HSE06 single point, with the orbitals' phases, in VASP (64 atoms): 328 s on 16 vCPUs (AMD EPYC).", "HSE06 force constants in VASP (64 atoms): 2,708 s on 16 vCPUs (AMD EPYC).", "PBEsol relaxation in VASP (64 atoms): 131 s on 16 vCPUs (AMD EPYC).", "PBEsol force constants in VASP (64 atoms): 407 s on 16 vCPUs (Intel Xeon)."]}